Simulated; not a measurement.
{"formula": "K2NaH2IO6·4H2O", "space_group": "P-1", "property": "effective masses", "method": {"name": "r²SCAN+rVV10 without spin–orbit coupling or phonons, as the bare bands' conductivity masses, averaged over each edge's carriers at 300 K", "program": "The DFT code and BoltzTraP2 26.3.1", "known_error": "We have no test on bands as narrow as its holes', whose masses depend strongly on the functional, and whose real carriers often hop as small polarons, while in our tests the electrons' masses of 12 semiconductors were 8% off HSE06's."}, "notes": ["A carrier's mass is the harmonic mean over directions.", "The distance to the next band is the least at one k-point, among the states within 0.1 eV of the edge.", "A density-of-states mass gives the effective density of states at 300 K, and can lie under the conductivity mass where a band isn't parabolic.", "Values are capped at 50 mₑ. A heavier mass is only rough, and the interpolation's noise can make it far too light.", "The remaining notes are on the crystal's structure and ground state.", "The gap in r²SCAN+rVV10 is typically 20 to 30% too narrow, by our tests."], "values": {"electron_mass_mₑ": 0.86, "electron_masses_by_direction_mₑ": {"at 12° from [011]": 0.76, "at 15° from the normal to the bc plane": 0.88, "at 21° from b": 0.95}, "electron_density_of_states_mass_mₑ": 0.82, "effective_density_of_conduction_states_at_300_K_per_cm3": 1.9e+19, "conduction_bottom_at": "Γ", "distance_to_the_next_conduction_band_eV": 0.67, "hole_mass_mₑ": 25, "hole_masses_by_direction_mₑ": {"at 14° from [011]": 15, "at 26° from [1−11]": 26, "at 24° from the normal to the bc plane": "over 50"}, "hole_density_of_states_mass_mₑ": 12, "effective_density_of_valence_states_at_300_K_per_cm3": 1.1e+21, "valence_top_at": "Γ", "distance_to_the_next_valence_band_eV": 0.0}, "structure": {"cell": {"a": 6.637, "b": 7.274, "c": 10.571, "alpha": 97.63, "beta": 107.85, "gamma": 93.65}, "sites": [["K", "2i", 0.0605, 0.3123, 0.1479], ["K", "2i", 0.122, 0.3521, 0.6257], ["Na", "2i", 0.2743, 0.805, 0.2335], ["H", "2i", 0.0754, 0.097, 0.3815], ["H", "2i", 0.1639, 0.1535, 0.8649], ["H", "2i", 0.1885, 0.3655, 0.9313], ["H", "2i", 0.3149, 0.1148, 0.389], ["H", "2i", 0.3089, 0.0234, 0.572], ["H", "2i", 0.3553, 0.6217, -0.0111], ["H", "2i", 0.3627, 0.6459, 0.4705], ["H", "2i", 0.3464, 0.0181, 0.0405], ["H", "2i", 0.3823, 0.4743, 0.3707], ["H", "2i", 0.4295, 0.5079, 0.1095], ["I", "2i", 0.367, 0.8279, 0.7518], ["O", "2i", 0.0879, 0.2677, 0.867], ["O", "2i", 0.1014, 0.7428, 0.633], ["O", "2i", 0.2026, 0.0271, 0.4006], ["O", "2i", 0.262, 0.9561, 0.8761], ["O", "2i", 0.3011, 0.5828, 0.3759], ["O", "2i", 0.3118, 0.5785, 0.0629], ["O", "2i", 0.344, 0.0635, 0.1334], ["O", "2i", 0.3672, 0.0594, 0.6713], ["O", "2i", 0.3824, 0.6184, 0.8344], ["O", "2i", 0.5082, 0.7292, 0.6349]], "relaxed_in": "r²SCAN+rVV10", "starting_structure": "a measured one from the Crystallography Open Database"}, "ground_state": {"method": "r²SCAN+rVV10", "program": "dft", "energy_above_hull_meV_per_atom": 0, "magnetic_order": "none"}, "notes_on_the_results": {"notes": ["Holes, whose edge lies at Γ: 14.7 mₑ at 14° from [011], 26.5 at 26° from [1−11] and 72 at 24° from the normal to the bc plane, with a harmonic mean of 25.0. Their density-of-states mass, with all bands and valleys, is 12.4 mₑ. At the edge's own wavevector, the next band lies 0.14 eV lower. Among the states within 0.1 eV of the edge, that vertical distance falls to zero."]}, "run_times": {"this_property": ["r²SCAN+rVV10 single point with band energies, 5 runs (48 atoms, 24 k-points): from 23 s (bands at 74 k-points) to 58 s (bands at 320 k-points) on 16 vCPUs (AMD EPYC), summing to 3.1 min.", "BoltzTraP2, band interpolation and Boltzmann transport (48 atoms, 7 bands, 327 irreducible k-points): 9 s on 4 vCPUs (AMD EPYC).", "Together these used 51 vCPU-minutes."]}}